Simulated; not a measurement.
{"formula": "Cu2AgAu4", "space_group": "Pbam", "property": "electric field gradients and quadrupole couplings", "method": {"name": "r²SCAN", "program": "dft", "known_error": "These runs use's own PAW data, which differ from the ground state's."}, "notes": ["The gradients are for atoms at rest. Vzz is the tensor's principal value of largest size. A coupling is the size of eQVzz/h, for the isotope's tabulated quadrupole moment Q (Stone, IAEA, INDC(NDS)-0833, 2021). A site's number counts its element's sites in the structure's order.", "Spin–orbit coupling is left out, which can move the gradients at and beside Au. In our tests it moved some heavy elements' by next to nothing, and Bi's in Bi₂Se₃ by over half."], "caution": "Some of these results are doubtful; see the notes after them.", "values": {"sites": {"Cu": {"Vzz_1e21_V_per_m2": null}, "Ag": {"Vzz_1e21_V_per_m2": 4.43, "asymmetry": 0.41}, "Au1": {"Vzz_1e21_V_per_m2": 6.43, "asymmetry": 0.28, "Vzz_axis": "along c", "isotope": "197Au", "quadrupole_coupling_size_MHz": 85.0, "highest_NQR_line_MHz": 43.1}, "Au2": {"Vzz_1e21_V_per_m2": -11.0, "asymmetry": 0.9, "Vzz_axis": "along a (towards a neighbouring Au)", "isotope": "197Au", "quadrupole_coupling_size_MHz": 146, "highest_NQR_line_MHz": 82.0}}}, "structure": {"cell": {"a": 5.373, "b": 10.338, "c": 4.183}, "sites": [["Cu", "4g", 0.167, 0.1458, 0], ["Ag", "2b", 0, 0, 0.5], ["Au", "4g", 0.1822, 0.4041, 0], ["Au", "4h", 0.0786, 0.7258, 0.5]], "relaxed_in": "r²SCAN", "starting_structure": "a calculated one from the Alexandria database"}, "ground_state": {"method": "r²SCAN", "program": "dft", "energy_above_hull_meV_per_atom": 78, "magnetic_order": "none"}, "notes_on_the_results": {"notes": ["In 10²¹ V/m², Vzz comes out as −0.44 (asymmetry 0.02) at Cu. That isn't given as a value, since it changes much with the k-points.", "At Au2, a coarser mesh of k-points changes the gradient by 6%.", "By Löwdin's projections in the DFT code, Au1's d orbitals hold 9.78 electrons, and dxy + dx²−y² − (dxz + dyz)/2 − dz² is −0.03, with z along the axis of Vzz; Au2's d orbitals hold 9.78 electrons, and dxy + dx²−y² − (dxz + dyz)/2 − dz² is +0.03, with z along the axis of Vzz. These counts move charge from anions to cations, so they compare only between sites with like neighbours, and to about 0.03 electron. A positive imbalance makes Vzz more positive, but uneven p orbitals, which aren't counted, often outweigh it.", "The gradient at Au1 and Au2 is less sure than the known error says. Those of linear gold(I) were 11 to 38% too small, and those of square-planar gold(III) up to 1.9 mm/s off, most of all where the measured one is near zero.", "At Ag, a coarser mesh of k-points may change the gradient by up to a quarter, or by 0.04 × 10²¹ V/m² where it is small.", "Where the asymmetry is near 1, Vzz's sign and axis say little."]}, "run_times": {"this_property": ["r²SCAN single point with electric field gradients (14 atoms, 780 k-points): 2.4 min on 4 vCPUs (Intel Xeon).", "r²SCAN single point with electric field gradients on a coarser k-mesh as a check (14 atoms, 378 k-points): 1.7 min on 4 vCPUs (Intel Xeon).", "r²SCAN single point (14 atoms, 378 k-points): 25 s on 16 vCPUs (Intel Xeon).", "Together these used 23 vCPU-minutes."]}}